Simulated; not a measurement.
{"property": "XPS core-level shifts at a defect", "host": "crystalline InGaZnO₄, with Ga and Zn ordered in rows", "formula": "InGaZnO4", "space_group": "P2/m", "defect": "Li on a site of Zn next to W on a site of In", "symbol": "Li_Zn–W_In(+2)", "charge": 2, "series": ["Core-level shifts of W in crystalline InGaZnO₄, with Ga and Zn ordered in rows", "Core-level shifts of Li in crystalline InGaZnO₄, with Ga and Zn ordered in rows", "Core-level shifts of the host's atoms around a guest on a site of Zn next to W on a site of In in crystalline InGaZnO₄, with Ga and Zn ordered in rows"], "method": "Every value is calculated by DFT, and not measured, in the plane-wave PAW program VASP 6.6.1. The cell has 168 sites, on a lattice from r²SCAN in our DFT code, with one mean-value k-point, a cutoff of 410 eV, a finer grid for the density than usual and the PAW files Ga_d_GW, In_d, Li_GW, O, W_sv and Zn. The start is the lowest state of this charge in an earlier search of many sites, shapes and spins, in r²SCAN and HSE06. Its relaxation is in the meta-GGA r²SCAN, as a closed shell. That state's bonds, charges and core levels are used to choose at most three atoms, within 5.5 Å of the defect. On that structure, r²SCAN, the screened hybrid HSE06 and the GGA PBEsol give each one's binding energy as the difference of two total energies (ΔSCF), without and with a whole core hole. Its electron leaves the cell, the valence electrons relax, and the atoms and the other core electrons are held. The hole has no spin, and there is no spin–orbit coupling. Such an energy holds a constant of the PAW file, so only its shift is given, from a reference in the same supercell. Our own code aligns each cell with the perfect one by its far atoms' core levels, and takes out the potential of a charged defect's images, as Kumagai and Oba's point charges (Phys. Rev. B 89, 195205) in the crystal's calculated static permittivity. Bader charges are from critic2, with the smooth valence density summed in the whole density's basins, so they can differ from all-electron ones. The warm-ups start from neutral atoms' density, which in a charged cell draws a harmless warning from VASP's mixer (BRMIX).", "definitions": "A positive shift is to a higher binding energy. It's that between two peaks of one sample, with one Fermi level, in the limit of few defects. A defect that moves the Fermi level also moves all the peaks together, which isn't counted. A charged defect's own potential is counted, with no screening by free carriers or by a nearby defect of the other sign. The initial-state part is from the Kohn–Sham core level in the ground state, and the screening part is the rest, which is negative where the electrons screen the hole better than at the reference. The final state is the one that an SCF with a closed shell reached, and there are no satellites, widths or intensities. Few atoms lie beside a dilute defect, so a shift doesn't show that its peak could be seen. A small v is a vacancy.", "lab_check": "This method missed its lab check, whose mark was a mean miss of 25%. On 36 shifts of a host's atom with one or two known bonds changed, r²SCAN's mean miss was 0.63 eV, or 56% of the measured shifts' mean size (59% in HSE06 and 52% in PBEsol). Of the 34 that were measured at 0.3 eV or more, it gave 33 the right sign and 1 almost no shift, but it gave the smaller shift of Si–H in silicon the wrong sign. All are lines of O, C, Si, Ge or As, so no metal's line was checked, and none was measured at a lone defect in a bulk crystal. They are of the same bond at a surface, at an interface or in a film, where its strain, screening and charge differ. Our shift was too large in 13 of the 14 where our defect was charged (mostly O–H), and too small in 15 of the 22 where it was neutral. On 6 shifts between two forms of a guest, mostly in heavily doped or implanted samples, r²SCAN's mean miss was 2.55 eV (89%), with every sign right. Most of that miss is from two shifts in SiO₂ between forms of opposite charge, which it made about 2.5 times too large.", "known_error": "In our tests in r²SCAN, a cell about twice as large moved 35 shifts at 16 charged defects by a mean 0.02 eV (1.5% of their mean size) and at most 0.08, and 12 shifts at 6 neutral ones by a mean 0.04 eV (6%) and at most 0.15, at a deep defect in silicon. A cutoff of 600 eV with harder PAW files for the light elements moved 20 shifts by a mean 0.01 eV (0.7%). Like atoms' core levels in the perfect cells differ by up to 0.04 eV, and mostly by under 0.01, so a shift of under 0.1 eV means little. Searching 61 defects again, with three times the random moves, found a lower state at 7 of their 183 stable charges (4%).", "lines": [{"line": "W 4f", "atom": "W1", "which": "the defect's own W", "neighbours_in_r²SCAN": "6 O at 1.84 to 2.06 Å", "Bader_charge_in_r²SCAN_e": 3.06, "against": "the line of W_Ga(+3) in the same crystal", "note": "With the hole in the reference the lowest empty level lies only 0.12 eV in r²SCAN and 0.13 eV in PBEsol above the highest filled one, at this k-point, and the far atoms feel only part of the charge that they do of a hole in the perfect crystal (66% in r²SCAN and 66% in PBEsol). So some charge may have fallen towards that hole, or another final state may lie close by, and this shift is less sure.", "shift_eV": {"r²SCAN": -0.68, "HSE06": -0.7, "PBEsol": -0.7}, "agreement_between_methods": "The three methods agree on the sign. They span 0.02 eV, or 3% of their mean size.", "parts_in_r²SCAN_eV": {"initial_state": -0.54, "screening": -0.14}, "alignment_and_images_included_in_r²SCAN_eV": -0.47, "reference_sites_in_r²SCAN": [{"neighbours": "5 O at 1.79 to 2.10 Å", "Bader_charge_e": 2.94}]}, {"line": "Li 1s", "atom": "Li2", "which": "the defect's own Li", "neighbours_in_r²SCAN": "5 O at 1.95 to 2.22 Å", "Bader_charge_in_r²SCAN_e": 0.87, "against": "the line of Li_Zn(-1) in the same crystal", "shift_eV": {"r²SCAN": 0.94, "HSE06": 0.96, "PBEsol": 0.91}, "agreement_between_methods": "The three methods agree on the sign. They span 0.05 eV, or 5% of their mean size.", "parts_in_r²SCAN_eV": {"initial_state": 0.93, "screening": 0.01}, "alignment_and_images_included_in_r²SCAN_eV": 0.74, "reference_sites_in_r²SCAN": [{"neighbours": "5 O at 1.95 to 2.45 Å", "Bader_charge_e": 0.86}]}, {"line": "O 1s", "atom": "O3", "which": "the O whose bonds the defect changes most, or one of several such, which is on or near a site of its own, 1.8 Å from the nearest part of the defect", "neighbours_in_r²SCAN": "1 W at 1.84 Å, 1 Li at 2.22 Å and 2 In at 2.29 to 2.42 Å", "Bader_charge_in_r²SCAN_e": -1.14, "against": "the line of O on the same kind of site in the perfect crystal", "shift_eV": {"r²SCAN": 1.27, "HSE06": 1.36, "PBEsol": 1.13}, "shift_from_the_mean_line_of_all_its_sites_eV": {"r²SCAN": 1.03, "HSE06": 1.12, "PBEsol": 0.89}, "agreement_between_methods": "The three methods agree on the sign. They span 0.23 eV, or 18% of their mean size.", "parts_in_r²SCAN_eV": {"initial_state": 1.49, "screening": -0.22}, "alignment_and_images_included_in_r²SCAN_eV": 0.43, "reference_sites_in_r²SCAN": [{"share": 0.25, "neighbours": "2 Ga at 1.88 to 2.15 Å and 2 Zn at 1.97 to 1.98 Å", "Bader_charge_e": -1.3, "shift_from_the_mean_eV": 0.07}, {"share": 0.25, "neighbours": "2 Ga at 1.89 to 1.90 Å and 2 Zn at 1.99 to 2.34 Å", "Bader_charge_e": -1.3, "shift_from_the_mean_eV": 0.27}, {"is_this_atom's": true, "share": 0.25, "neighbours": "1 Zn at 1.98 Å and 3 In at 2.15 to 2.17 Å", "Bader_charge_e": -1.28, "shift_from_the_mean_eV": -0.24}, {"share": 0.25, "neighbours": "1 Ga at 1.94 Å and 3 In at 2.21 to 2.23 Å", "Bader_charge_e": -1.3, "shift_from_the_mean_eV": -0.1}]}], "structure_in_r²SCAN": {"shape": "One W lies on a 6-fold site of In, with 6 O at 1.84 to 2.06 Å. One Li lies on a 5-fold site of Zn, with 5 O at 1.95 to 2.22 Å. Those two atoms are 3.69 Å apart. Of the host's other atoms, these have drawn together: In–O from 3.38 to 2.27 Å. Of the host's other atoms, these have drawn apart: O–In from 2.23 to 2.95 Å. The site of In that holds W is of kind 2 of 2, which has 6 O at 2.15 to 2.21 Å in the perfect crystal.", "largest_force_eV_per_Å": 0.03, "triplet_above_the_closed_shell_at_this_structure_and_k_point_eV": 2.49, "nearest_and_most_shifted_atoms": {"columns": "atom, x, y and z (Å from the defect's middle), Bader charge (e), and initial-state shift (eV; Ga 2p, In 3d, Li 1s, O 1s, W 4f and Zn 2p) from its own site in the perfect crystal, or for one of the defect's own atoms from its reference", "rows": ["W1 0.829 0.490 1.574 +3.06 -0.54", "Li2 -0.829 -0.490 -1.574 +0.87 +0.93", "O3 -0.491 -0.352 0.612 -1.14 +1.49", "O4 -0.382 1.348 2.731 -1.18 +1.36", "O5 1.011 -1.096 2.678 -1.23 +1.16", "O6 -0.882 -2.422 -1.809 -1.32 -0.10", "O7 -2.551 0.373 -1.212 -1.32 -0.04", "O8 0.909 2.139 0.510 -1.25 +1.22", "O9 0.875 0.495 -1.764 -1.31 -0.06", "O10 2.342 -0.335 0.514 -1.27 +0.97", "O11 2.401 1.348 2.584 -1.27 +0.93", "O12 -0.955 -0.495 -3.709 -1.31 +0.31", "Ga13 -0.870 -2.394 -3.866 +1.94 +0.19", "Zn14 0.796 0.440 -3.979 +1.34 +0.33", "Ga15 -2.488 0.433 -4.142 +1.90 +0.50", "Zn16 -2.430 2.323 -1.436 +1.34 +0.43", "In17 -0.785 3.377 1.630 +1.95 +0.86", "In18 -0.839 -2.454 1.766 +1.94 +1.05"]}, "references": {"Li_Zn(-1)": "One Li lies on a 5-fold site of Zn, with 5 O at 1.95 to 2.45 Å.", "W_Ga(+3)": "One W lies on a 5-fold site of Ga, with 5 O at 1.79 to 2.10 Å."}, "primitive_cell_Å": ["6.6346 0.0248 0.0275", "-1.6479 2.8543 0.0000", "1.6985 0.9806 8.6074"], "supercell_matrix": [[-2, -3, 1], [0, 3, -1], [-1, -3, -1]], "nearest_image_Å": 13.2}, "run_times": ["r²SCAN relaxation in VASP, with core levels and a triplet's single point, 3 runs (168 atoms): 1,771 to 3,101 s each on 16 vCPUs (AMD EPYC, Intel Xeon).", "r²SCAN relaxation of the perfect cell in VASP, with core levels (168 atoms): 1,183 s on 16 vCPUs (AMD EPYC).", "r²SCAN single point in VASP, and its Bader charges in critic2, 4 runs (168 atoms): 670 to 2,211 s each on 16 vCPUs (AMD EPYC, Intel Xeon).", "r²SCAN single points without a core hole and with each, in VASP, from a semilocal warm-up, 4 runs (168 atoms): 2,516 to 4,838 s each on 16 vCPUs (AMD EPYC).", "HSE06 single point without a core hole, in VASP, from a semilocal warm-up, 4 runs (168 atoms): 2,766 to 3,777 s each on 16 vCPUs (AMD EPYC, Intel Xeon).", "HSE06 single point with a core hole, in VASP, from a semilocal warm-up, 9 runs (168 atoms): 2,334 to 4,525 s each on 16 vCPUs (AMD EPYC, Intel Xeon).", "PBEsol single points without a core hole and with each, in VASP, from a semilocal warm-up, 4 runs (168 atoms): 633 to 3,202 s each on 16 vCPUs (AMD EPYC, Intel Xeon).", "PBEsol single point without a core hole, in VASP, from a semilocal warm-up (168 atoms): 293 s on 16 vCPUs (AMD EPYC)."]}